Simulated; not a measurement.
{"material": "amorphous B₅₀Si₅₀ at 2.318 g/cm³", "nominal_atomic_percent": {"B": 50.0, "Si": 50.0}, "how_its_cells_were_made": "Learned potentials (NEPs) cooled 6 melts of about 100 atoms (starting temperature 2300 to 2600 K) at 4.9 to 21 K/ps, at the stated density. Of several coolings of each, the amorphous one of lowest energy was annealed by the learned potential PET-MAD. The amorphous ones were 6 from NEP89. VASP, in r²SCAN+rVV10 without spin, then relaxed each glass's atoms at 0 K. Springs hindered gas molecules from forming while it was hot. The density is an input. So fast a quench leaves far more dangling bonds than a real film has, and the composition may really crystallise or unmix.", "cell": "Number 1 of 6. One cell's values scatter about the glass's.", "atoms_in_the_cell": {"B": 50, "Si": 50}, "structure": {"method": "A learned potential's quench, last relaxed in r²SCAN+rVV10 by our DFT code.", "cubic_cell_side_angstrom": 11.169, "positions_angstrom": {"B": [[11.01, 8.47, 3.59], [7.57, 0.87, 2.99], [0.95, 2.48, 1.41], [11.06, 8.55, 10.65], [2.42, 7.8, 1.86], [6.87, 4.35, 10.54], [0.73, 10.04, 3.13], [10.8, 7.14, 0.68], [9.52, 4.97, 4.73], [8.17, 7.76, 5.47], [6.39, 4.26, 3.54], [1.52, 5.25, 3.16], [4.1, 6.28, 9.86], [1.85, 4.73, 8.94], [11.0, 2.45, 0.11], [1.36, 3.76, 2.42], [6.59, 8.18, 5.14], [9.98, 7.89, 2.08], [8.55, 2.45, 2.15], [10.13, 3.95, 11.09], [0.11, 10.28, 11.06], [2.38, 6.03, 10.07], [10.2, 9.6, 2.56], [5.28, 7.4, 10.61], [7.54, 5.59, 9.52], [10.61, 5.49, 0.23], [1.66, 8.48, 3.42], [4.58, 11.03, 4.9], [2.83, 6.14, 8.38], [0.63, 3.96, 0.47], [0.44, 2.28, 3.22], [5.11, 7.45, 8.9], [1.57, 10.47, 0.87], [3.96, 1.21, 1.93], [3.5, 4.99, 11.07], [9.25, 6.43, 5.7], [11.04, 10.7, 1.57], [6.75, 7.33, 9.56], [7.25, 6.52, 6.05], [8.12, 9.4, 5.21], [1.5, 9.42, 10.48], [2.4, 9.62, 2.32], [3.16, 3.51, 9.8], [4.57, 5.87, 8.29], [5.64, 9.53, 2.12], [10.05, 9.33, 0.83], [2.69, 9.09, 0.66], [1.93, 4.43, 10.64], [7.14, 10.53, 1.98], [5.13, 2.18, 1.16]], "Si": [[2.8, 7.86, 5.11], [6.37, 0.89, 4.8], [2.01, 9.64, 8.48], [2.97, 0.99, 5.55], [0.03, 4.1, 4.11], [9.57, 5.38, 9.57], [4.35, 9.16, 8.09], [3.26, 5.84, 1.87], [6.52, 2.56, 2.51], [6.49, 6.18, 7.87], [4.83, 9.15, 5.72], [6.78, 6.23, 0.19], [4.09, 10.57, 2.99], [5.64, 0.2, 1.04], [7.19, 11.01, 8.56], [0.03, 1.84, 7.92], [3.56, 3.44, 5.71], [10.28, 0.51, 6.25], [1.55, 7.47, 11.13], [2.36, 1.08, 0.69], [3.64, 4.21, 7.94], [5.03, 10.94, 9.6], [2.58, 2.27, 2.94], [8.39, 0.93, 10.23], [6.26, 7.82, 3.13], [7.85, 8.95, 9.49], [0.83, 0.59, 4.38], [8.19, 6.76, 2.07], [8.22, 3.05, 0.12], [10.95, 9.56, 7.24], [5.86, 3.12, 5.2], [3.07, 5.56, 4.52], [10.66, 6.44, 7.22], [0.62, 6.89, 2.51], [0.06, 4.26, 8.14], [4.71, 9.07, 0.33], [2.16, 0.83, 7.83], [10.01, 8.19, 8.95], [8.25, 10.07, 0.34], [8.52, 10.33, 3.45], [5.11, 5.77, 3.26], [5.1, 3.71, 11.01], [10.08, 8.39, 5.35], [8.45, 4.47, 2.97], [3.3, 1.49, 9.76], [10.31, 1.46, 1.88], [7.57, 4.68, 5.29], [7.94, 11.12, 6.28], [10.69, 0.88, 10.06], [1.77, 7.44, 7.18]]}}, "density": {"method": "It's an input.", "g_per_cm3": 2.32}, "pressure": {"method": "The static pressure at that density, in r²SCAN+rVV10 by our DFT code.", "known_error": "It was within 1.5 GPa of VASP's in 19 films. It depends on the quench, and isn't a prediction of a deposited film's stress.", "gpa": -3.7}, "thermal_conductivity": {"method": "Calculated by the harmonic theory of Allen and Feldman, in r²SCAN+rVV10 without spin, by our plane-wave PAW DFT code. That relaxed the cell's atoms again at its volume, to 0.003 eV/Å, and found its force constants by perturbation theory, at 500 eV and the k-point (¼, ¼, ¼). They were interpolated to 4×4×4 wavevectors. The long-ranged forces of the Born charges are left out in this cell, where the filled and empty levels at that k-point, which may be a defect's, lie within 0.5 eV, and the levels there are smeared by 0.05 eV. A mode's diffusivity sums its couplings to the others by the heat flux, and we gave that sum's delta function a Gaussian's standard deviation of 1.4 meV, which is four spacings of the lower half of the modes. The modes have Bose–Einstein statistics, and the structure is frozen at every temperature. Anharmonicity, the long free paths of sound waves, any electrons' heat and a film's interfaces are left out.", "known_error": "It failed its check, and can read far too low. For 17 films of silicon nitride, silicon and carbon at room temperature, it gave a median 0.7 of the measured value, and 0.4 to 1.0 for eight in ten. It told them apart no better than one constant does. Hydrogenated silicon came out at a third of the measured value, and a bulk diamond-like carbon at under a tenth. Three carbon films read 0.8 to 1.5 at room temperature, and 0.4 to 0.9 at 100 K.", "cautions": ["Some of these results are doubtful; see the notes after them."], "at_300_k_w_per_m_k": 0.785, "along_x_y_and_z_at_300_k_w_per_m_k": [0.84, 0.849, 0.667], "by_temperature_w_per_m_k": {"100 K": 0.416, "150 K": 0.581, "200 K": 0.682, "250 K": 0.744, "300 K": 0.785, "400 K": 0.832, "500 K": 0.857, "600 K": 0.871}, "notes_on_the_results": {"cautions": ["In this cell, halving or doubling the Gaussian changes the value at 100 K by 18%."]}}, "run_times": ["r²SCAN+rVV10 relaxation, perturbation theory and Allen–Feldman sums in our DFT code (100 atoms): 475 s on 16 vCPUs (AMD EPYC)."]}